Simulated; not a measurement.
{"formula": "La6As2PTe3", "space_group": "C2/m", "property": "relaxed structure and formation energy", "method": {"name": "r²SCAN+rVV10", "program": "dft"}, "notes": ["A learned potential took the relaxation's first steps, and DFT finished it. No distortion of lower symmetry was looked for, except any that an order of spins or orbitals brings, so the crystal may be unstable against one.", "The values with spin–orbit coupling rest on a further run, with no atom moved. All the others leave it out.", "The hull is built from a list of measured and predicted phases of these elements, in the same method. Most of those were relaxed by a learned potential and then loosely by DFT, which in a few left the potential's cell as it was.", "The states at the Fermi level are averaged over about 0.1 eV.", "A label such as La1 counts that element's sites, in the structure's order.", "The formation energy is relative to double hcp La, grey As, black P (measured enthalpies usually start from red P or else from white P, which lies higher) and trigonal Te.", "Our list of phases has no other structure of this formula, so none was compared."], "structure": {"cell": {"a": 19.548, "b": 4.407, "c": 8.992, "beta": 105.02}, "sites": [["La", "4i", 0.1574, 0, 0.0943], ["La", "4i", 0.1722, 0, 0.5686], ["La", "4i", 0.4953, 0, 0.7716], ["As", "4i", 0.3336, 0, 0.667], ["P", "2a", 0, 0, 0], ["Te", "2c", 0, 0, 0.5], ["Te", "4i", 0.332, 0, 0.1667]], "relaxed_in": "r²SCAN+rVV10", "before_relaxation": {"source": "a calculated one from the Alexandria database", "space_group": "C2/m", "cell": {"a": 19.618, "b": 4.417, "c": 9.019, "beta": 105.09}, "sites": [["La", "4i", 0.1572, 0, 0.0943], ["La", "4i", 0.172, 0, 0.5687], ["La", "4i", 0.4953, 0, 0.772], ["As", "4i", 0.3336, 0, 0.6671], ["P", "2a", 0, 0, 0], ["Te", "2c", 0, 0, 0.5], ["Te", "4i", 0.3319, 0, 0.1663]]}}, "values": {"formation_energy_eV_per_atom": -1.909, "energy_above_hull_meV_per_atom": 0, "cohesive_energy_eV_per_atom": 5.45, "band_gap_eV": 0.0, "states_at_fermi_level_per_eV_per_atom": 0.43, "unenhanced_sommerfeld_coefficient_mJ_per_K2_per_mol_of_atoms": 1.01, "density_g_per_cm3": 6.2, "volume_Å3_per_atom": 31.18, "magnetic_order": "none", "formation_energy_with_spin_orbit_eV_per_atom": -1.907, "band_gap_with_spin_orbit_eV": 0.0, "states_at_fermi_level_with_spin_orbit_per_eV_per_atom": 0.43, "dimensions_of_bonding": 3, "is_polar": false, "nearest_neighbours_Å": {"La–P": 2.97, "La–As": 3.04, "La–Te": 3.26}, "neighbours": {"La1": "1 P at 2.97 Å, 2 As at 3.05 Å and 3 Te (2 at 3.27 and 1 at 3.30 Å) [LaPAs₂Te₃ octahedron, angles 83 to 94°]", "La2": "3 As (2 at 3.04 and 1 at 3.05 Å) and 3 Te at 3.26 Å [LaAs₃Te₃ octahedron, angles 85 to 93°]", "La3": "2 P at 3.00 Å, 1 As at 3.06 Å and 3 Te (1 at 3.28 and 2 at 3.31 Å) [LaP₂AsTe₃ octahedron, angles 84 to 95°]", "As": "6 La (2 at 3.04, 3 at 3.05 and 1 at 3.06 Å)", "P": "6 La (2 at 2.97 and 4 at 3.00 Å)", "Te1 and Te2": "6 La at 3.26 to 3.31 Å"}, "lowest_mixture_of_other_formulas": [{"formula": "La2AsTe", "space_group": "R-3m", "share_of_atoms": 0.667, "formation_energy_eV_per_atom": -1.906, "structure_is_from": "Alexandria"}, {"formula": "La2PTe", "space_group": "R-3m", "share_of_atoms": 0.333, "formation_energy_eV_per_atom": -1.913, "structure_is_from": "Alexandria"}], "energy_above_that_mixture_meV_per_atom": 0}, "notes_on_the_results": {"notes": ["Through its 2 As, 1 P and 3 Te, La1 shares edges with 12 La, and corners with 6 La (La–P/As/Te–La 178 to 180°). Through its 3 As and 3 Te, La2 shares edges with 12 La, and corners with 6 La (La–As/Te–La 178 to 180°). Through its 1 As, 2 P and 3 Te, La3 shares edges with 12 La, and corners with 6 La (La–P/As/Te–La 178 to 180°).", "No lower state came from starting with parallel spins."], "on_the_method": {"known_error": "On compounds with a large volume per atom in our tests, it missed measured formation enthalpies by 0.06 eV per atom and volumes by 1.7% on average. Its competing phases and elements may have used any of our builds. Put on one zero, their energies agreed within 0.13 meV per atom in nine of ten, but about one magnetic run in fifty ended in another state."}}, "run_times": {"relaxation_and_ground_state": ["The learned potential PET-MAD, first guess at the structure, which DFT may not use (12 atoms): 11 s on 4 vCPUs (AMD EPYC).", "r²SCAN+rVV10 single point (12 atoms, 24 k-points, spin-polarised): 25 s on 4 vCPUs (AMD EPYC).", "r²SCAN+rVV10 single point, 4 runs (12 atoms): from 8 s (96 k-points, light settings) to 23 s (96 k-points, spin-polarised, light settings) on 16 vCPUs, summing to 60 s.", "r²SCAN+rVV10 relaxation (12 atoms, 108 k-points, 4 steps): 17 s on 16 vCPUs (AMD EPYC).", "r²SCAN+rVV10 single point with band energies (12 atoms, 135 k-points, bands at 196 k-points): 23 s on 16 vCPUs (AMD EPYC).", "r²SCAN+rVV10 single point with density of states (12 atoms, 80 k-points, 640-point k-mesh for the density of states): 30 s on 16 vCPUs (AMD EPYC).", "r²SCAN+rVV10+SOC single point with density of states (12 atoms, 80 k-points, 640-point k-mesh for the density of states): 1.9 min on 16 vCPUs (AMD EPYC).", "Together these used 68 vCPU-minutes."]}}